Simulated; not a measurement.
{"formula": "LiCrGe2O6", "space_group": "P2_1/c", "property": "the elastic constants, and the bulk, shear and Young's moduli, in a hybrid", "method": {"name": "small strains in a hybrid, starting from the crystal as relaxed in B3LYP", "program": "dft", "run_in": "B3LYP", "as_run": ["The DFT code strained the relaxed crystal in B3LYP. Its stresses aren't corrected for its coarse k-mesh, since we make no such correction for a magnetic insulator."], "in_general": "The crystal is strained slightly along each independent direction, in the hybrid that relaxed it and its own magnetic order. Each cell's atoms are relaxed on a coarse k-mesh, and r²SCAN's change of stress on a fine one corrects for that, except in a magnetic or correlated insulator, or where a strain nearly closes r²SCAN's gap. The moduli are Hill's means at 0 K. The DFT code relaxes the crystal and each strained cell's atoms, and gives the stresses. Our own scripts combine them and fit the constants."}, "notes": ["The DFT code strained the relaxed crystal in B3LYP. Its stresses aren't corrected for its coarse k-mesh, since we make no such correction for a magnetic insulator."], "values": {"bulk_modulus_in_GPa": 99, "shear_modulus_in_GPa": 63, "Young's_modulus_in_GPa": 156}, "structure": {"cell": {"a": 9.586, "b": 8.839, "c": 5.417, "beta": 102.77}, "sites": [["Li", "4e", 0.2477, 0.0034, 0.4726], ["Cr", "4e", 0.2495, 0.658, 0.4655], ["Ge", "4e", 0.0527, 0.1582, 0.8186], ["Ge", "4e", 0.451, 0.157, 0.2274], ["O", "4e", 0.1102, 0.193, 0.1465], ["O", "4e", 0.1335, 0.5062, 0.2492], ["O", "4e", 0.1378, 0.6675, 0.7465], ["O", "4e", 0.3594, 0.6688, 0.1898], ["O", "4e", 0.3826, 0.2078, 0.4936], ["O", "4e", 0.3832, 0.5226, 0.671]], "relaxed_in": "B3LYP", "starting_structure": "a measured one from the Crystallography Open Database"}, "notes_on_the_results": {"notes": ["Elastic constants in GPa (atoms relaxed under strains of about 1%, x along a and y in the plane of a and b): C₁₁ = 197, C₁₂ = 78.8, C₁₃ = 59.1, C₂₂ = 170, C₂₃ = 51.7, C₃₃ = 159, C₄₄ = 65.2, C₅₅ = 68.8, C₆₆ = 73.1, C₁₅ = 3.3, C₂₅ = −2.5, C₃₅ = −15.6, C₄₆ = −0.1.", "A polycrystal, by Hill's mean: bulk modulus 99.3 GPa, shear modulus 63.0 GPa, Young's modulus 156 GPa, Poisson's ratio 0.24."]}, "run_times": {"this_calculation": ["B3LYP relaxation in a fixed cell for the elastic constants, 9 runs (40 atoms, 16 k-points, spin-polarised): from 70 s to 2.6 min (both of those: 5 steps) on 32 vCPUs, summing to 14 min."]}}